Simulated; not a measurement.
{"formula": "BaPd2Sn2", "space_group": "C2/m", "property": "plasma frequency and Fermi velocity", "method": {"name": "r²SCAN", "program": "The DFT code and BoltzTraP2 26.3.1", "known_error": "In our tests on 28 metals, its plasma frequencies missed the measured ones by 13% in the median and were mostly too high, most of all in the magnets Fe and FeSn, at 1.7 and 2.6 times the measured."}, "notes": ["BoltzTraP2 interpolated the bands from 440 irreducible k-points. The sums over the Fermi surface are at 300 K, without spin–orbit coupling. The plasma frequency is Drude's, unscreened. All electrons are taken to have one mean free path λ, which isn't calculated. Correlations that make electrons heavier are left out."], "caution": "The crystal's structure or ground state is in some doubt; see the notes after the results.", "structure": {"cell": {"a": 11.585, "b": 4.746, "c": 4.94, "beta": 111.14}, "sites": [["Ba", "2a", 0, 0, 0], ["Pd", "4i", 0.2493, 0, 0.8135], ["Sn", "4i", 0.3518, 0, 0.3946]], "relaxed_in": "r²SCAN", "starting_structure": "a calculated one, made by putting other elements into a structure from the Materials Project or the Crystallography Open Database and relaxing it with the learned potential PET-OMat"}, "values": {"plasma_frequency_eV": 4.25, "rms_fermi_velocity_1e5_m_per_s": 5.8, "resistivity_times_mean_free_path_1e-16_ohm_m2": 17.7, "lowest_plasma_frequency_eV": 3.79, "highest_plasma_frequency_eV": 4.61, "resistivity_times_mean_free_path_along_best_axis_1e-16_ohm_m2": 14.3, "resistivity_times_mean_free_path_along_worst_axis_1e-16_ohm_m2": 22.2}, "ground_state": {"method": "r²SCAN", "program": "dft", "energy_above_hull_meV_per_atom": 7, "magnetic_order": "none"}, "notes_on_the_results": {"notes": ["The plasma frequency is 4.61 eV along b, 4.31 at 10° from a and 3.79 at 10° from the normal to the ab plane, with a root mean square of 4.25. On their own k-mesh, these sums have 0.52 states per eV and atom at the Fermi level.", "The resistivity times λ is 14.3 × 10⁻¹⁶ Ω m² along b, 18.5 at 21° from [10−1] and 22.2 at 25° from [101], with a harmonic mean of 17.7.", "The remaining notes are on the crystal's structure and ground state.", "The crystal lies 7 meV per atom above another structure of this formula, one from OQMD in space group P2_1/m."]}, "run_times": {"this_property": ["r²SCAN single point with band energies (5 atoms, 384 k-points, bands at 172 k-points): 23 s on 4 vCPUs (AMD EPYC).", "r²SCAN single point with band energies, 2 runs (5 atoms, 384 k-points): 13 s (bands at 320 k-points) and 14 s (bands at 440 k-points) on 16 vCPUs (AMD EPYC).", "BoltzTraP2, band interpolation and Boltzmann transport, 2 runs (5 atoms, 4 bands): 11 s (172 irreducible k-points) and 11 s (440 irreducible k-points) on 4 vCPUs (AMD EPYC).", "Together these used 10 vCPU-minutes."]}}